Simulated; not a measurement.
{"material": "ZrOsSi", "space_group": "Pnma (62)", "method": "Plane-wave PAW DFT in our DFT code, on a perfect, fully ordered crystal, which may really be disordered, or stable only at another pressure or temperature. The main method, r²SCAN, relaxed it at 0 K within its space group, and searched its primitive cell for a lower electronic or magnetic state. Its Fermi surface is in r²SCAN, PBEsol, LAK (the meta-GGA of Lebeda, Aschebrock and Kümmel), HSE06 and r²SCAN with spin–orbit coupling, all from that structure and any moments, with no further search. Spin–orbit coupling is left out unless it's named. The interpolated bands were cut into sheets at a row of energies, for a thermal mean at 295 K, and Chambers's formula was summed over the electrons' semiclassical orbits on them, without magnetic breakdown. Except in any section on phonons, the scattering isn't calculated. Every state is assumed to have either the same mean free path λ or the same relaxation time, whose size then cancels from the weak-field Hall coefficient.", "definitions": "The Hall tensor R is that of E = (R B) × J, and is negative for electrons. Its mean is a third of its trace. The Hall density is 1/|eR|, from that mean, and counts the carriers only for a single round pocket. ρλ is the resistivity times an equal path, and its mean is that of the mean conductivity. The Hall mobility is the size of the mean R over the mean resistivity, so in an anisotropic metal it mixes directions. It's left out where the anisotropy is extreme, or puts it above the mobility for every choice of axes. The ballistic conductance is per area of the named plane. x lies along a, y in the plane of a and b, and z at right angles to both.", "tests": "Our tests, as shares of a Hall tensor's largest component (or of 0.5e-10 m³/C, if that is more), for assumed scattering: in the main method, finer meshes and sheets moved about 4,000 metals' tensors at 0 K by a median 0.3%, about one in 100 by over 10%, and the worst by 56%. Our own sum over the triangles stands in for the orbits where the usual sheets failed, where ρλ differs over tenfold between directions, or where the tensors at 0 and 295 K lie very far apart. In PBEsol, VASP with BoltzTraP2 repeated 131 cells of up to 8 atoms within a median 2.5% for equal paths and 5% for equal times, though a tenth were over about 20% off, and the worst 73%. The finer settings moved the mean transverse magnetoresistance at 100 T nm by a median 0.3% of itself and up to 20%, where it's over 0.001%. HSE06's k-mesh is twice as coarse as the others', and neither it nor the phonons' meshes were tested.", "lab_check": "Our Hall coefficients missed their lab check, which was fixed beforehand for equal paths. In 15 nonmagnetic compounds at room temperature, two of them silicides and none an aluminide, the main method's differed from the measured ones by a median 59%, with one sign wrong, and 5 of 14 elements' signs were wrong too. For equal times the compounds' differed by 57%, with no sign wrong. With the phonons' own scattering they differed by 39%, with no sign wrong, in the 14 that gave a value. Most of the measurements are of films or were read off figures, and three doubtful ones were left out. Other studies of three of our worst misses, which we looked for only afterwards, differ from those used by up to tenfold and lie nearer to ours, so these figures may overstate our errors up to twofold.", "series": ["Crystals in Pnma with 4 Si, 4 Zr and 4 X in the primitive cell: Hall coefficients"], "doubts": ["Some of these results are doubtful; see the notes after them."], "with_the_phonons'_scattering": "Its phonons weren't calculated, so its stability is unchecked too.", "Hall_coefficient_at_295_K_for_assumed_scattering_1e-10_m3_C": {"r²SCAN": {"equal_mean_free_paths": {"field along a": 73.0, "field along b": 60.5, "field along c": -37.7, "mean": 31.9}, "equal_relaxation_times": {"field along a": 66.7, "field along b": 112.0, "field along c": 28.5, "mean": 69.2}}, "PBEsol": {"equal_mean_free_paths": {"field along a": 39.7, "field along b": 21.9, "field along c": -4.3, "mean": 19.1}, "equal_relaxation_times": {"field along a": 43.0, "field along b": 39.6, "field along c": 23.2, "mean": 35.2}}, "LAK": {"equal_mean_free_paths": {"field along a": 102.0, "field along b": 119.0, "field along c": -233.0, "mean": -3.99}, "equal_relaxation_times": {"field along a": 155.0, "field along b": 269.0, "field along c": 6.93, "mean": 144.0}}, "r²SCAN with spin–orbit coupling": {"equal_mean_free_paths": {"field along a": 74.0, "field along b": 51.3, "field along c": -52.1, "mean": 24.4}, "equal_relaxation_times": {"field along a": 83.9, "field along b": 104.0, "field along c": 26.5, "mean": 71.5}}}, "no_result": {"HSE06": "It has a gap, or at least no Fermi surface that could be resolved at 0 K."}, "its_mean_for_equal_paths": {"sign": "The methods disagree on its sign.", "range_across_methods_1e-10_m3_C": 35.9, "as_percent_of_their_mean_size": 180.0, "equal_times_give_the_opposite_sign_in": ["LAK"]}, "from_that_mean": {"r²SCAN": {"sign": "as of holes", "Hall_density_1e22_per_cm3": 0.195, "Hall_density_per_atom": 0.0316, "Hall_mobility_for_each_nm_of_path_cm2_V_s": 2.32}, "PBEsol": {"sign": "as of holes", "Hall_density_1e22_per_cm3": 0.326, "Hall_density_per_atom": 0.0529, "Hall_mobility_for_each_nm_of_path_cm2_V_s": 2.63}, "r²SCAN with spin–orbit coupling": {"sign": "as of holes", "Hall_density_1e22_per_cm3": 0.256, "Hall_density_per_atom": 0.0414, "Hall_mobility_for_each_nm_of_path_cm2_V_s": 1.64}}, "by_band_in_r²SCAN_for_equal_paths": {"about": "The bands near the Fermi level, upwards in energy, but for those with next to no part. Two that a screw axis sticks together on a face of the zone count as one.", "bands": [{"percent_of_the_conductivity": 56.2, "part_of_the_mean_Hall_coefficient_1e-10_m3_C": 96.0}, {"percent_of_the_conductivity": 43.8, "part_of_the_mean_Hall_coefficient_1e-10_m3_C": -64.1}]}, "magnetoresistance": {"about": "The rise of the resistivity in a field, in % and to no finer than 0.001, for equal paths. It depends only on the field times the path. A mean is over fields and currents along x, y and z. These values have no lab check.", "transverse_mean": {"r²SCAN": {"100 T nm": 2.7, "1000 T nm": 120.0}, "PBEsol": {"100 T nm": 2.2, "1000 T nm": 100.0}, "LAK": {"100 T nm": 2.9, "1000 T nm": 120.0}, "r²SCAN with spin–orbit coupling": {"100 T nm": 3.0, "1000 T nm": 110.0}}, "longitudinal_mean": {"r²SCAN": {"100 T nm": 0.41, "1000 T nm": 6.7}, "PBEsol": {"100 T nm": 0.46, "1000 T nm": 9.5}, "LAK": {"100 T nm": 0.41, "1000 T nm": 5.2}, "r²SCAN with spin–orbit coupling": {"100 T nm": 0.36, "1000 T nm": 4.7}}, "in_r²SCAN_at_100_T_nm": {"field along x": {"current along x": 0.55, "current along y": 3.1, "current along z": 2.5}, "field along y": {"current along x": 1.7, "current along y": 0.33, "current along z": 2.5}, "field along z": {"current along x": 3.2, "current along y": 3.3, "current along z": 0.34}}}, "Fermi_surface": {"r²SCAN": {"rho_lambda_1e-16_ohm_m2": {"along a": 146.0, "along b": 140.0, "along c": 127.0, "mean": 138.0}, "mean_speed_1e5_m_s": 2.48, "ballistic_conductance_1e15_S_m2": {"(001)": 0.0531, "(100)": 0.05, "(010)": 0.0524, "(110)": 0.0516, "(101)": 0.0549, "(011)": 0.0558, "(111)": 0.0547}}, "PBEsol": {"rho_lambda_1e-16_ohm_m2": {"along a": 73.6, "along b": 69.5, "along c": 75.2, "mean": 72.7}, "mean_speed_1e5_m_s": 2.4, "ballistic_conductance_1e15_S_m2": {"(001)": 0.0943, "(100)": 0.0985, "(010)": 0.104, "(110)": 0.103, "(101)": 0.102, "(011)": 0.106, "(111)": 0.105}}, "LAK": {"rho_lambda_1e-16_ohm_m2": {"along a": 295.0, "along b": 312.0, "along c": 186.0, "mean": 251.0}, "mean_speed_1e5_m_s": 2.86, "ballistic_conductance_1e15_S_m2": {"(001)": 0.0336, "(100)": 0.0253, "(010)": 0.025, "(110)": 0.0249, "(101)": 0.0318, "(011)": 0.0297, "(111)": 0.0289}}, "r²SCAN with spin–orbit coupling": {"rho_lambda_1e-16_ohm_m2": {"along a": 158.0, "along b": 171.0, "along c": 126.0, "mean": 149.0}, "mean_speed_1e5_m_s": 2.51, "ballistic_conductance_1e15_S_m2": {"(001)": 0.0505, "(100)": 0.0453, "(010)": 0.0432, "(110)": 0.0452, "(101)": 0.053, "(011)": 0.0496, "(111)": 0.0502}}}, "at_0_K": {"Hall_coefficient_1e-10_m3_C": {"r²SCAN": {"equal_mean_free_paths": {"field along a": 108.0, "field along b": 84.2, "field along c": -106.0, "mean": 28.8}, "equal_relaxation_times": {"field along a": 103.0, "field along b": 177.0, "field along c": -10.2, "mean": 89.8}}, "PBEsol": {"equal_mean_free_paths": {"field along a": 48.9, "field along b": 30.4, "field along c": -16.3, "mean": 21.0}, "equal_relaxation_times": {"field along a": 56.3, "field along b": 53.5, "field along c": 28.2, "mean": 46.0}}, "LAK": {"equal_mean_free_paths": {"field along a": 71.3, "field along b": 95.5, "field along c": -570.0, "mean": -134.0}, "equal_relaxation_times": {"field along a": 291.0, "field along b": 397.0, "field along c": -112.0, "mean": 192.0}}, "HSE06": "It has a gap, or at least no Fermi surface that could be resolved at 0 K.", "r²SCAN with spin–orbit coupling": {"equal_mean_free_paths": {"field along a": 87.7, "field along b": 57.5, "field along c": -242.0, "mean": -32.2}, "equal_relaxation_times": {"field along a": 150.0, "field along b": 172.0, "field along c": -70.1, "mean": 84.1}}}, "largest_change_of_a_component_with_finer_meshes_and_sheets_in_r²SCAN": {"equal_mean_free_paths": {"1e-10_m3_C": 0.2, "percent_of_the_largest_component": 0.2}, "equal_relaxation_times": {"1e-10_m3_C": 0.54, "percent_of_the_largest_component": 0.3}}}, "copper_calculated_likewise": {"Hall_coefficient_at_295_K_1e-10_m3_C": {"with_the_phonons'_scattering": {"r²SCAN": -0.399, "PBEsol": -0.389, "RPBE": -0.477}, "equal_mean_free_paths": {"r²SCAN": -0.357, "PBEsol": -0.358, "LAK": -0.35, "HSE06": -0.375}, "equal_relaxation_times": {"r²SCAN": -0.452, "PBEsol": -0.453, "LAK": -0.444, "HSE06": -0.472}}, "transverse_magnetoresistance_at_100_T_nm_percent": {"r²SCAN": 0.027, "PBEsol": 0.027, "LAK": 0.027, "HSE06": 0.028}}, "structure_in_r²SCAN": {"conventional_cell": {"lengths_A": [6.4436, 4.0703, 7.4079], "angles_deg": [90.0, 90.0, 90.0]}, "primitive_vectors_A": [[6.4436, 0.0, 0.0], [0.0, 4.0703, 0.0], [0.0, 0.0, 7.4079]], "fractional_sites": [["Zr", 0.0084, 0.25, 0.1858], ["Zr", 0.4916, 0.75, 0.6858], ["Zr", 0.9916, 0.75, 0.8142], ["Zr", 0.5084, 0.25, 0.3142], ["Os", 0.1615, 0.25, 0.559], ["Os", 0.3385, 0.75, 0.059], ["Os", 0.8385, 0.75, 0.441], ["Os", 0.6615, 0.25, 0.941], ["Si", 0.2895, 0.25, 0.8796], ["Si", 0.2105, 0.75, 0.3796], ["Si", 0.7105, 0.75, 0.1204], ["Si", 0.7895, 0.25, 0.6204]]}, "notes_on_the_results": {"doubts": ["In LAK its Fermi surface is small, so a slight shift of its bands or slight doping could change these values greatly.", "It has a gap, or nearly one, in HSE06, so it may be no metal. A hybrid's coarse mesh can open a false gap.", "For a field along at least one axis, the Hall coefficient's sign depends on the scattering.", "In r²SCAN its bands' parts of the mean Hall coefficient for equal paths nearly cancel, so unequal scattering could change even its sign."]}, "run_times": ["r²SCAN relaxation of the crystal, with a search for lower electronic states, in our DFT code (12 atoms): 158 s on 32 vCPUs (AMD EPYC).", "r²SCAN Fermi sheets at 295 K, with their orbits in a magnetic field, in our DFT code (12 atoms): 83 s on 16 vCPUs (AMD EPYC).", "r²SCAN Fermi sheets at 0 K, with their orbits in a magnetic field, in our DFT code, 2 runs (12 atoms): 54 to 58 s each on 16 vCPUs (AMD EPYC, Intel Xeon).", "PBEsol Fermi sheets at 295 K, with their orbits in a magnetic field, in our DFT code (12 atoms): 83 s on 16 vCPUs (Intel Xeon).", "PBEsol Fermi sheets at 0 K, with their orbits in a magnetic field, in our DFT code (12 atoms): 23 s on 16 vCPUs (Intel Xeon).", "LAK Fermi sheets at 295 K, with their orbits in a magnetic field, in our DFT code (12 atoms): 160 s on 16 vCPUs (Intel Xeon).", "LAK Fermi sheets at 0 K, with their orbits in a magnetic field, in our DFT code (12 atoms): 39 s on 16 vCPUs (Intel Xeon).", "HSE06 Fermi sheets at 295 K, with their orbits in a magnetic field, in our DFT code (12 atoms): 124 s on 16 vCPUs (Intel Xeon).", "HSE06 Fermi sheets at 0 K, with their orbits in a magnetic field, in our DFT code (12 atoms): 51 s on 16 vCPUs (AMD EPYC).", "r²SCAN with spin–orbit coupling Fermi sheets at 295 K, with their orbits in a magnetic field, in our DFT code (12 atoms): 196 s on 16 vCPUs (AMD EPYC).", "r²SCAN with spin–orbit coupling Fermi sheets at 0 K, with their orbits in a magnetic field, in our DFT code (12 atoms): 194 s on 16 vCPUs (Intel Xeon)."]}